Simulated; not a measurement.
{"material": "amorphous Al₆₂P₂₅Na₁₃ oxide", "nominal_atomic_percent": {"Al": 23.66, "Na": 4.96, "O": 61.83, "P": 9.54}, "how_its_cells_were_made": "The learned potential PET-MAD-S 1.6 cooled 6 melts of about 100 atoms (starting temperature 3600 to 4200 K) at 79 to 92 K/ps, with its pressure corrected to DFT's, to 45% of their starting temperature, and then to 300 K in a few ps. VASP, in r²SCAN+rVV10 without spin, then relaxed each glass's atoms and volume at 0 K. Springs kept the hot anions from pairing. So fast a quench leaves more disorder than a real glass has, and the composition may really crystallise or unmix.", "cell": "Number 6 of 6. One cell's values scatter about the glass's.", "atoms_in_the_cell": {"Al": 23, "Na": 5, "O": 62, "P": 10}, "structure": {"method": "A learned potential's quench, last relaxed in r²SCAN+rVV10 by our DFT code.", "cubic_cell_side_angstrom": 10.903, "positions_angstrom": {"Al": [[0.34, 8.53, 6.32], [3.87, 10.54, 4.97], [3.17, 4.56, 4.21], [9.08, 0.58, 10.0], [5.17, 0.55, 7.03], [7.22, 4.7, 8.22], [5.16, 4.89, 9.88], [0.94, 1.56, 9.79], [0.62, 9.47, 9.45], [9.53, 0.47, 4.82], [7.65, 4.85, 0.77], [4.17, 2.03, 9.47], [6.63, 1.16, 4.09], [0.16, 5.34, 6.36], [10.31, 9.05, 3.48], [3.44, 10.54, 10.28], [7.98, 10.51, 2.02], [6.74, 7.37, 7.5], [9.47, 7.44, 7.97], [5.24, 3.66, 6.85], [2.85, 7.8, 3.63], [5.62, 6.62, 4.46], [2.97, 9.06, 7.59]], "Na": [[5.11, 9.28, 2.0], [3.43, 6.18, 6.74], [8.43, 3.76, 5.04], [2.54, 4.28, 1.01], [6.21, 1.56, 0.79]], "O": [[6.36, 5.06, 3.91], [10.65, 9.61, 5.11], [1.48, 2.25, 6.06], [10.3, 6.8, 9.41], [2.61, 1.35, 9.9], [3.86, 6.44, 4.16], [7.65, 8.82, 1.49], [8.08, 8.59, 7.57], [4.54, 6.42, 10.48], [10.11, 4.43, 9.44], [3.82, 10.35, 6.78], [1.73, 5.27, 2.91], [5.35, 4.98, 8.13], [2.54, 10.3, 0.91], [0.56, 2.33, 8.28], [9.17, 7.69, 3.15], [0.96, 5.42, 7.99], [10.13, 1.2, 6.47], [3.77, 7.71, 8.43], [8.25, 10.45, 5.95], [2.29, 9.86, 8.99], [7.02, 3.57, 6.92], [5.79, 2.65, 3.67], [8.23, 1.64, 4.45], [8.05, 6.19, 7.85], [5.85, 7.11, 6.09], [8.23, 0.39, 0.53], [1.04, 7.4, 3.99], [4.73, 2.12, 7.74], [4.33, 3.49, 10.36], [6.47, 3.91, 1.66], [2.63, 7.98, 1.86], [6.6, 7.62, 3.35], [6.12, 7.74, 9.1], [8.62, 10.84, 8.47], [1.67, 5.37, 5.33], [0.66, 9.46, 2.32], [0.19, 1.43, 4.05], [3.86, 9.15, 4.0], [9.0, 2.35, 9.81], [4.39, 8.92, 10.54], [0.95, 8.56, 0.03], [10.68, 8.91, 8.03], [7.8, 6.37, 1.52], [2.24, 2.97, 3.84], [10.36, 3.71, 6.51], [6.38, 10.37, 7.63], [2.04, 8.28, 6.41], [2.52, 0.6, 4.5], [6.46, 0.16, 2.67], [6.98, 4.72, 10.04], [4.25, 4.32, 2.71], [10.33, 6.96, 6.48], [5.38, 0.61, 5.26], [9.19, 4.01, 0.82], [9.21, 10.41, 3.24], [4.92, 0.58, 10.05], [0.29, 2.72, 0.08], [1.3, 5.46, 10.49], [4.16, 4.18, 5.64], [10.82, 0.13, 9.97], [10.39, 5.36, 4.36]], "P": [[0.35, 5.61, 9.39], [0.87, 5.84, 4.0], [5.71, 3.99, 3.01], [7.87, 10.16, 7.36], [7.83, 7.62, 2.41], [1.69, 9.06, 1.28], [4.7, 7.72, 9.67], [1.58, 1.79, 4.5], [0.1, 2.35, 6.84], [9.88, 3.35, 10.55]]}}, "density": {"method": "The volume that VASP's r²SCAN+rVV10 gave after the learned potential's quench.", "known_error": "It was 4% from the measured density (root mean square) in 45 oxide glasses and dense films.", "g_per_cm3": 2.61}, "thermal_conductivity": {"method": "Calculated by the harmonic theory of Allen and Feldman, in r²SCAN+rVV10 without spin, by our plane-wave PAW DFT code. That relaxed the cell's atoms again at its volume, to 0.003 eV/Å, and found its force constants by perturbation theory, at 500 eV and Γ. They were interpolated to 4×4×4 wavevectors, with the long-ranged forces of the Born charges. A mode's diffusivity sums its couplings to the others by the heat flux, and we gave that sum's delta function a Gaussian's standard deviation of 1.4 meV, which is four spacings of the lower half of the modes. The modes have Bose–Einstein statistics, and the structure is frozen at every temperature. Anharmonicity, the long free paths of sound waves, any electrons' heat and a film's interfaces are left out.", "known_error": "It usually reads low, and it failed its check on films. For about 55 bulk oxide glasses at room temperature, it gave a median 0.8 of the measured value, and 0.65 to 1.1 for eight in ten. About a quarter of those were measured as diffusivities, which we multiplied by our own heat capacities. For 19 oxide and nitride films the median was 0.8 too, but that range was 0.5 to 1.6, and it predicted the changes between one laboratory's films no better than assuming none. In–Zn and In–Ga–Zn oxides read 0.45 to 0.75, and no oxide of Hf or Zr could be checked. Other temperatures are nearly unchecked, and the cold values can be much lower still, as Si₃N₄'s was at 100 K.", "at_300_k_w_per_m_k": 0.875, "along_x_y_and_z_at_300_k_w_per_m_k": [0.801, 1.04, 0.789], "by_temperature_w_per_m_k": {"100 K": 0.422, "150 K": 0.598, "200 K": 0.722, "250 K": 0.811, "300 K": 0.875, "400 K": 0.96, "500 K": 1.01, "600 K": 1.04}}, "dielectric_response": {"method": "Perturbation theory in r²SCAN+rVV10 by our DFT code, on a shifted 2×2×2 mesh, with the ions' part from the harmonic modes at Γ. One soft mode can dominate that part in a cell.", "known_error": "These weren't themselves checked against measurements. In 356 oxide cells both constants were a median 2% above those of a method in VASP, whose static constant erred by about 25% against measured oxides. That one was 1.6 to 1.8 times too high for five of nine films with much La or Zr, and only 0.4 to 0.6 of the four highest measured constants, those of Nb₂O₅, SrTa₂O₆, LaLuO₃ and a bismuth borate.", "electronic_dielectric_constant": 2.37, "static_dielectric_constant": 5.63, "mean_born_charges_e": {"Al": 2.66, "Na": 1.12, "O": -1.62, "P": 3.37}}, "run_times": ["r²SCAN+rVV10 relaxation, perturbation theory with a field and Allen–Feldman sums in our DFT code (100 atoms): 326 s on 16 vCPUs (AMD EPYC)."]}